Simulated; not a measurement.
{"formula": "La3MgCo8", "space_group": "P3m1", "property": "electric field gradients and quadrupole couplings", "method": {"name": "r²SCAN", "program": "dft", "known_error": "In our tests on 74 crystals, none a known magnet or with a U, 83 quadrupole couplings lay typically 10% from the measured ones, but small ones can be far off, and in four salts with nearly degenerate d orbitals Fe's Mössbauer splittings were mostly 1.6 to 3 times too large."}, "notes": ["The gradients are for atoms at rest. Vzz is the tensor's principal value of largest size. A coupling is the size of eQVzz/h, for the isotope's tabulated quadrupole moment Q (Stone, IAEA, INDC(NDS)-0833, 2021). A site's number counts its element's sites in the structure's order.", "At La1, La2, La3 and Mg, a coarser mesh of k-points may change the gradient by up to a quarter, or by 0.04 × 10²¹ V/m² where it is small.", "The gradients are those of the magnetic state, whose order, uneven filling of the orbitals or slight distortion can give a site a gradient or an asymmetry that the structure's symmetry forbids. Where it makes a site's atoms differ, the largest is given. An NQR line leaves out the hyperfine field of that order, which would split it.", "The remaining notes are on the crystal's structure and ground state.", "r²SCAN puts the magnetic metals Cr, Fe and Co too low in energy beside many of their compounds, so one that has been made can seem unstable, most of all where that element is among its competing phases.", "r²SCAN can give a metal moments that are too large, or that the real one lacks, and can choose the wrong order."], "caution": "The crystal's structure or ground state is in some doubt; see the notes after the results.", "structure": {"cell": {"a": 5.003, "c": 9.046}, "sites": [["La", "1a", 0, 0, 0], ["La", "1a", 0, 0, 0.3707], ["La", "1b", "1/3", "2/3", 0.5191], ["Mg", "1b", "1/3", "2/3", 0.8664], ["Co", "1c", "2/3", "1/3", 0.4425], ["Co", "1c", "2/3", "1/3", 0.9354], ["Co", "3d", 0.5021, 0.4979, 0.1822], ["Co", "3d", 0.831, 0.169, 0.7024]], "relaxed_in": "r²SCAN", "starting_structure": "a calculated one from the Alexandria database"}, "values": {"sites": {"La1": {"Vzz_1e21_V_per_m2": -1.35, "asymmetry": 0.0, "isotope": "139La", "quadrupole_coupling_size_MHz": 6.75, "highest_NQR_line_MHz": 1.45}, "La2": {"Vzz_1e21_V_per_m2": -7.11, "asymmetry": 0.0, "isotope": "139La", "quadrupole_coupling_size_MHz": 35.4, "highest_NQR_line_MHz": 7.59}, "La3": {"Vzz_1e21_V_per_m2": -12.8, "asymmetry": 0.0, "isotope": "139La", "quadrupole_coupling_size_MHz": 63.8, "highest_NQR_line_MHz": 13.7}, "Mg": {"Vzz_1e21_V_per_m2": 0.36, "asymmetry": 0.0, "isotope": "25Mg", "quadrupole_coupling_size_MHz": 1.72, "highest_NQR_line_MHz": 0.517}, "Co1": {"Vzz_1e21_V_per_m2": -2.63, "asymmetry": 0.0, "Vzz_axis": "along c", "isotope": "59Co", "quadrupole_coupling_size_MHz": 26.7, "highest_NQR_line_MHz": 5.72}, "Co2": {"Vzz_1e21_V_per_m2": -5.67, "asymmetry": 0.0, "Vzz_axis": "along c", "isotope": "59Co", "quadrupole_coupling_size_MHz": 57.6, "highest_NQR_line_MHz": 12.3}, "Co3": {"Vzz_1e21_V_per_m2": -2.25, "asymmetry": 0.64, "Vzz_axis": "at 44° to its shortest bond (to Co)", "isotope": "59Co", "quadrupole_coupling_size_MHz": 22.9, "highest_NQR_line_MHz": 4.69}, "Co4": {"Vzz_1e21_V_per_m2": 1.11, "asymmetry": 0.6, "Vzz_axis": "at right angles to c", "isotope": "59Co", "quadrupole_coupling_size_MHz": 11.2, "highest_NQR_line_MHz": 2.32}}}, "ground_state": {"method": "r²SCAN", "program": "dft", "energy_above_hull_meV_per_atom": 131, "magnetic_order": "antiferromagnetic", "kind_of_order_is_decided_in_this_method": false}, "notes_on_the_results": {"notes": ["By Löwdin's projections, Co1's d orbitals hold 7.80 electrons, and dxy + dx²−y² − (dxz + dyz)/2 − dz² is +0.22, with z along the axis of Vzz; Co2's d orbitals hold 7.75 electrons, and dxy + dx²−y² − (dxz + dyz)/2 − dz² is +0.08, with z along the axis of Vzz; Co3's d orbitals hold 7.79 electrons, and dxy + dx²−y² − (dxz + dyz)/2 − dz² is +0.08, with z along the axis of Vzz. These counts move charge from anions to cations, so they compare only between sites with like neighbours, and to about 0.03 electron. A positive imbalance makes Vzz more positive, but uneven p orbitals, which aren't counted, often outweigh it.", "The remaining notes are on the crystal's structure and ground state.", "The magnetic order is undecided, since the lowest states are too close to rank with confidence."]}, "run_times": {"this_property": ["r²SCAN single point with electric field gradients, 2 runs (24 atoms, spin-polarised): 4.2 min (300 k-points) and 10 min (676 k-points) on 16 vCPUs (Intel Xeon).", "r²SCAN single point (24 atoms, 288 k-points, spin-polarised): 6.7 min on 16 vCPUs (Intel Xeon).", "Together these used 5.6 vCPU-hours."]}}